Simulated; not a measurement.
{"formula": "Bi3ScO6", "space_group": "R-3", "property": "point defect", "of": {"defect": "Bi on Sc's site", "site": ["Sc", "3a", 0, 0, 0]}, "method": {"name": "HSE06 supercell at one k-point, with the atoms held where r²SCAN left them after a search in PBEsol, and corrected for its size", "program": "VASP 6.6.1, with our DFT code for the band gap and the permittivities, and pydefect 0.10.1 for the correction"}, "notes": ["Charges from +2 to 0 were calculated, in a supercell of 60 atoms whose images lie 10.2 Å apart. There, at one mean-value k-point, away from Γ, VASP relaxed twelve defect structures with PBEsol, and then, with r²SCAN, the best at each charge that the defect held. A relaxation stops, often at its first step in the second functional, once it is predicted to gain under 4 meV more in the first or 8 meV in the second, and that gain is counted. One that runs out of steps may have up to 50 meV left. The size correction (after Kumagai and Oba) uses a static permittivity of 19 to 36 by axis. Of two sites it is on the one that is lowest at a charge of +2, by 0.06 eV in PBEsol. Its other charges were started only there, and on another site its levels may differ.", "Only the nearest neighbours are listed, so longer bonds may be left out.", "In such a compound of Bi, HSE06's gap may be too wide as well as too narrow, and the levels' depths err with it.", "The remaining notes are on the crystal's structure and ground state.", "With spin–orbit coupling a gap in r²SCAN is usually too narrow, so it needn't be nearer the real one than the gap without."], "caution": "Some of these results are doubtful; see the notes after them.", "values": {"host_band_gap_eV": 3.46, "stable_charges": [2, 0], "further_charges_may_be_stable": true, "transition_levels": [{"charges": "+2/0", "above_valence_band_eV": 1.26, "below_conduction_band_eV": 2.21}]}, "structure": {"cell": {"a": 10.219, "c": 10.647}, "sites": [["Bi", "18f", 0.0488, 0.2577, 0.2023], ["Sc", "3a", 0, 0, 0], ["Sc", "3b", 0, 0, 0.5], ["O", "18f", 0.0213, 0.1723, 0.8767], ["O", "18f", 0.0533, 0.1965, 0.3928]], "relaxed_in": "r²SCAN", "starting_structure": "a calculated one from the Alexandria database"}, "ground_state": {"method": "r²SCAN", "program": "our DFT code", "energy_above_hull_meV_per_atom": 59, "magnetic_order": "none"}, "notes_on_the_results": {"notes": ["VASP then ran HSE06 on three of the defect's structures and on the perfect cell, with the atoms held. Those are the states that were stable in r²SCAN or might become so, and the hybrid hasn't tested any other charge. The valence-band top is the perfect cell's highest level, moved by r²SCAN's step from its k-point to the true top, and the gap of 3.5 eV is HSE06's by our DFT code. These values leave out spin–orbit coupling, which narrows the ground state's gap by 0.24 eV.", "As the Fermi level rises through the gap, the defect's charge goes from +2 to 0. (+2/0) lies 1.26 eV above the valence-band top and 2.21 eV below the conduction-band bottom. It takes more than one electron at once (negative U), and there the charge +1 lies 0.20 eV higher. No negative state was found to be stable in the gap.", "Counting from the valence-band top, the study from r²SCAN's energies, in the same gap, has (+2/0) at 1.25 eV.", "At a charge of +2, it has 6 O at 2.12 Å, where Sc had 6 O at 2.12 Å. At a charge of 0, it has 6 O at 2.34 Å, where Sc had 6 O at 2.12 Å.", "No run was made at a negative charge, since the search stops where PBEsol shows no level of the defect's own for more electrons, so such a state isn't ruled out.", "The remaining notes are on the crystal's structure and ground state.", "Without spin–orbit coupling, a wide gap in r²SCAN of an oxide of Bi is typically within about 10% of the measured edge of absorption."], "on_the_method": {"known_error": "This sort of defect wasn't checked systematically, but donors' levels deeper than 0.1 eV were 0.3 eV from measured ones on average, and anion vacancies' 0.5 eV."}}, "run_times": {"this_property": ["Our DFT code, r²SCAN single point (20 atoms, 54 k-points): 15 s on 4 vCPUs (Intel Xeon 6975P-C).", "Our DFT code, HSE06 single point with band energies (20 atoms, 54 k-points, bands at 1 k-point): 1.8 min on 16 vCPUs (AMD EPYC).", "Our DFT code, r²SCAN single point with band energies (20 atoms, 81 k-points, bands at 4 k-points): 17 s on 4 vCPUs (AMD EPYC).", "Our DFT code, r²SCAN DFPT Γ-point phonons, permittivity and Born charges with their ground state (20 atoms, 54 k-points, further k-points of its own for the field's response): 67 s on 16 vCPUs (AMD EPYC).", "pydefect, finite-size charge corrections, 11 runs: 2 to 3 s each on 4 vCPUs, summing to 29 s.", "Its runs, timed or not, include those on the perfect crystal, and the semilocal search for the defect's structures."]}}